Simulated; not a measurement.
{"formula": "Pd3Te2", "space_group": "R32", "property": "plasma frequency and Fermi velocity", "method": {"name": "r²SCAN", "program": "The DFT code and BoltzTraP2 26.3.1", "known_error": "In our tests on 28 metals, its plasma frequencies missed the measured ones by 13% in the median and were mostly too high, most of all in the magnets Fe and FeSn, at 1.7 and 2.6 times the measured."}, "notes": ["BoltzTraP2 interpolated the bands from 213 irreducible k-points. The sums over the Fermi surface are at 300 K, without spin–orbit coupling. The plasma frequency is Drude's, unscreened. All electrons are taken to have one mean free path λ, which isn't calculated. Correlations that make electrons heavier are left out."], "values": {"plasma_frequency_eV": 3.69, "rms_fermi_velocity_1e5_m_per_s": 5.78, "resistivity_times_mean_free_path_1e-16_ohm_m2": 22.4, "lowest_plasma_frequency_eV": 3.63, "highest_plasma_frequency_eV": 3.8, "resistivity_times_mean_free_path_along_best_axis_1e-16_ohm_m2": 21.8, "resistivity_times_mean_free_path_along_worst_axis_1e-16_ohm_m2": 22.7}, "structure": {"cell": {"a": 6.8, "c": 8.066}, "sites": [["Pd", "9d", 0.2451, 0, 0], ["Te", "6c", 0, 0, 0.2611]], "relaxed_in": "r²SCAN", "starting_structure": "a calculated one from the Open Quantum Materials Database"}, "ground_state": {"method": "r²SCAN", "program": "dft", "energy_above_hull_meV_per_atom": 0, "magnetic_order": "none"}, "notes_on_the_results": {"notes": ["The plasma frequency is 3.63 eV in the ab plane and 3.80 along c, with a root mean square of 3.69.", "The resistivity times λ is 22.7 × 10⁻¹⁶ Ω m² in the ab plane and 21.8 along c, with a harmonic mean of 22.4."]}, "run_times": {"this_property": ["r²SCAN single point with band energies, 3 runs (5 atoms, 500 k-points): from 17 s (bands at 88 k-points) to 36 s (bands at 320 k-points) on 4 vCPUs (AMD EPYC), summing to 78 s.", "BoltzTraP2, band interpolation and Boltzmann transport, 2 runs (5 atoms, 4 bands): 3 s (88 irreducible k-points) and 4 s (213 irreducible k-points) on 4 vCPUs (AMD EPYC).", "Together these used 5.7 vCPU-minutes."]}}